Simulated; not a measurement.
{"formula": "K2UPuTe4", "space_group": "P2/m", "property": "band gap", "method": {"name": "HSE06, without phonons or spin–orbit coupling", "program": "dft", "known_error": "We have no test on such magnets, and in our tests on four magnetic dioxides of actinides HSE06 missed the measured gap by 0.3 eV on average."}, "notes": ["HSE06 with spin–orbit coupling isn't set up here for magnets.", "Spin–orbit coupling, which is left out, splits a partly filled f shell, and may change this gap markedly.", "The remaining notes are on the crystal's structure and ground state.", "A partly filled 5f shell has several states in r²SCAN, and a calculation can end in one that is up to 0.1 eV per atom above the lowest, with another gap and another ranking of the magnetic orders. In our tests, r²SCAN's volumes for metals with moments on uranium, plutonium or americium ran from 6% too small to 15% too large.", "The ground state's moments on uranium and plutonium are the spins alone, without the orbital moments that spin–orbit coupling brings. The real moments on uranium and plutonium, and their order, may be quite different, and in many such metals they vanish.", "r²SCAN+rVV10 can give a metal moments that are too large, or that the real one lacks, and can choose the wrong order."], "caution": "The crystal's structure or ground state is in some doubt; see the notes after the results.", "values": {"band_gap_eV": 0.83, "gap_type": "direct", "valence_top_at": "Γ", "conduction_bottom_at": "Γ", "least_direct_gap_eV": 0.83, "band_gap_with_spin_orbit_eV": null}, "structure": {"cell": {"a": 7.917, "b": 4.579, "c": 8.512, "beta": 108.16}, "sites": [["K", "1a", 0, 0, 0], ["K", "1e", 0.5, 0.5, 0], ["U", "1f", 0, 0.5, 0.5], ["Pu", "1g", 0.5, 0, 0.5], ["Te", "2m", 0.2378, 0, 0.7167], ["Te", "2n", 0.2609, 0.5, 0.2842]], "relaxed_in": "r²SCAN+rVV10", "starting_structure": "a calculated one from the Alexandria database"}, "ground_state": {"method": "r²SCAN+rVV10", "program": "dft", "energy_above_hull_meV_per_atom": 0, "band_gap_eV": 0.0, "band_gap_with_spin_orbit_eV": 0.0, "magnetic_order": "ferromagnetic", "kind_of_order_is_decided_in_this_method": false}, "notes_on_the_results": {"notes": ["Both edges belong to the majority spin.", "The structure was relaxed as a metal's, since r²SCAN+rVV10 leaves it no gap.", "The remaining notes are on the crystal's structure and ground state.", "The magnetic order is undecided, since the lowest states are too close to rank with confidence.", "A distortion to a lower symmetry shifts atoms by up to 0.01 Å, which is averaged out in the structure that is given.", "DFT can miss strong correlation in the 5f bands of uranium and plutonium, so the real states at the Fermi level may be quite different.", "Spin–orbit coupling takes the ground state's density of states at the Fermi level from 0.27 to 0.35 per eV per atom."]}, "run_times": {"this_property": ["HSE06 single point with band energies, 3 runs (8 atoms, 54 k-points, spin-polarised): from 37 min (bands at 5 k-points) to 49 min (bands at 10 k-points) on 16 vCPUs (Intel Xeon), summing to 2.1 h.", "PBEsol+U single point, 2 runs (8 atoms, 12 k-points, spin-polarised): 12 s to 2.3 min each on 4 vCPUs (Intel Xeon).", "PBEsol+U search for the lowest filling of the orbitals (8 atoms, 12 k-points, spin-polarised, light settings): 6.1 min on 4 vCPUs (Intel Xeon).", "Together these used 34 vCPU-hours."]}}